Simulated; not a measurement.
{"formula": "KNaCuP", "space_group": "P2_1/m", "property": "spin–orbit splittings at the band edges", "method": {"name": "r²SCAN with spin–orbit coupling", "program": "dft", "known_error": "In our tests on 11 semiconductors with no atom heavier than tellurium, r²SCAN's split-off energies were typically 5% under the measured ones (in Carrier and Wei, arXiv:cond-mat/0403409), while its gaps are usually too narrow, and its spin splittings have had only one test against measurement (Sakano et al., arXiv:1205.3005)."}, "notes": ["The bands, and so the gap, were made self-consistent with spin–orbit coupling, with no atom moved.", "The crystal has an inversion, which with time reversal keeps every level twofold, so no band's spins are split.", "Coordinates of k are in the reciprocal axes of the conventional cell."], "structure": {"cell": {"a": 5.62, "b": 5.302, "c": 6.318, "beta": 105.66}, "sites": [["K", "2e", 0.4395, 0.25, 0.813], ["Na", "2e", 0.812, 0.25, 0.5101], ["Cu", "2a", 0, 0, 0], ["P", "2e", 0.208, 0.25, 0.2699]], "relaxed_in": "r²SCAN", "starting_structure": "a calculated one from the Open Quantum Materials Database"}, "values": {"r²SCAN_gap_without_the_coupling_eV": 0.99, "r²SCAN_gap_with_the_coupling_eV": 0.98, "valence_top_at": "zone-boundary point k = (0, 0, 0.5)", "conduction_bottom_at": "Γ", "valence_spin_splitting_meV": 0, "valence_spin_splitting_coefficient_α_eV_Å": 0, "conduction_spin_splitting_meV": 0, "conduction_spin_splitting_coefficient_α_eV_Å": 0}, "ground_state": {"method": "r²SCAN", "program": "dft", "energy_above_hull_meV_per_atom": 13, "magnetic_order": "none"}, "notes_on_the_results": {"notes": ["Without the coupling, neither edge is a threefold level that lies clear of the other bands, so no split-off energy is given.", "The remaining notes are on the crystal's structure and ground state.", "At its size, the gap in r²SCAN is typically 20 to 40% too narrow, by our tests, and can be under half the real one."]}, "run_times": {"this_property": ["r²SCAN+SOC single point with band energies (8 atoms, 60 k-points, with a search for the band edges over many further k-points): 9 s on 16 vCPUs (Intel Xeon)."]}}